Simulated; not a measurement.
{"series": "Exchange of hydroxide, oxide or water for C₆H₈O₇, to give Hf(IV) with 1 × citrate, at a net charge of q", "what_changes": "the net charge q, by protons", "about": "These values are gathered from the members' own records, and the series may have further members that aren't given here. A pair of members is compared in the methods that have both. The methods disagree on it if two put it in opposite orders, each by more than any stated margin, and it's otherwise too close to tell if one is within that margin. Signs are counted likewise. A percentage is null where the mean size is within the margin. Agreement between methods doesn't show that they're right.", "quantities": [{"quantity": "log₁₀ K of exchange, with 12 outer waters", "methods_and_checks": ["Single points in def2-TZVPD and SMD water, with any CCSD(T) in a local approximation (DLPNO) and near its basis limit, on B3LYP-D4's structures and vibrations of the lowest forms that a learned potential proposed, at 25 °C. Any CCSD(T) has ωB97M-V's outer waters. All methods share their arrangements, which scatter by about 6 kJ/mol a solute, so small differences between members may be chance. We found too few measured constants of this sort to check it. As a rough guide, this is the check of our binding constants. Against 553 binding constants that were measured, or follow from measured constants, ωB97M-V's values with 12 outer waters were 2.5 powers of ten off on average (50% of their mean size), with a mean error of +1.8."], "members": [{"member": "q = +2", "note": "[Hf(OH)₂(H₂O)₆]²⁺ + C₆H₈O₇ ⇌ [Hf(C₆H₆O₇)(H₂O)₅]²⁺ + 3 H₂O.", "ωB97M-V": 11.5, "PBE0-D3(BJ)": 12.3, "r²SCAN-D4": 10.2}, {"member": "q = 0", "note": "[Hf(OH)₄(H₂O)₂] + C₆H₈O₇ ⇌ [Hf(C₆H₅O₇)(OH)(H₂O)₃] + 2 H₂O.", "ωB97M-V": 14.9, "PBE0-D3(BJ)": 15.5, "r²SCAN-D4": 14.2}, {"member": "q = −2", "note": "[Hf(OH)₆]²⁻ + C₆H₈O₇ ⇌ [Hf(C₆H₅O₇)(OH)₃]²⁻ + 3 H₂O. Its record lists a doubt.", "ωB97M-V": 19.0, "PBE0-D3(BJ)": 21.3, "r²SCAN-D4": 18.0}], "agreement": {"margin": 0.5, "all methods": {"on_each_member's_sign": {"agree": 3, "disagree": 0}, "on_each_pair's_order": {"agree": 3, "disagree": 0}}, "PBE0-D3(BJ) against ωB97M-V": {"on_each_member's_sign": {"agree": 3, "disagree": 0}, "on_each_pair's_order": {"agree": 3, "disagree": 0}, "mean_difference": 1.23, "mean_absolute_difference_as_percent_of_the_mean_size": 8.1, "mean_absolute_difference_in_changes_between_members_as_percent_of_their_mean_size": 22.7}, "r²SCAN-D4 against ωB97M-V": {"on_each_member's_sign": {"agree": 3, "disagree": 0}, "on_each_pair's_order": {"agree": 3, "disagree": 0}, "mean_difference": -1.0, "mean_absolute_difference_as_percent_of_the_mean_size": 6.6, "mean_absolute_difference_in_changes_between_members_as_percent_of_their_mean_size": 8.0}}}, {"quantity": "log₁₀ K of exchange, with no outer waters", "methods_and_checks": ["Single points in def2-TZVPD and SMD water, with any CCSD(T) in a local approximation (DLPNO) and near its basis limit, on B3LYP-D4's structures and vibrations of the lowest forms that a learned potential proposed, at 25 °C. Each species' form was chosen by ωB97M-V, allowing for outer waters, and so needn't be its lowest without them, or in another method. We found too few measured constants of this sort to check it. As a rough guide, this is the check of our binding constants. Against 553 binding constants that were measured, or follow from measured constants, ωB97M-V's values with no outer waters were 9.3 powers of ten off on average (185% of their mean size), with a mean error of +9.3."], "members": [{"member": "q = +2", "note": "[Hf(OH)₂(H₂O)₆]²⁺ + C₆H₈O₇ ⇌ [Hf(C₆H₆O₇)(H₂O)₅]²⁺ + 3 H₂O.", "ωB97M-V": 11.1, "PBE0-D3(BJ)": 11.7, "r²SCAN-D4": 9.8, "LC-ωPBE-D3(BJ)": 13.3}, {"member": "q = 0", "note": "[Hf(OH)₄(H₂O)₂] + C₆H₈O₇ ⇌ [Hf(C₆H₅O₇)(OH)(H₂O)₃] + 2 H₂O.", "ωB97M-V": 13.3, "PBE0-D3(BJ)": 13.6, "r²SCAN-D4": 13.1, "LC-ωPBE-D3(BJ)": 14.6}, {"member": "q = −2", "note": "[Hf(OH)₆]²⁻ + C₆H₈O₇ ⇌ [Hf(C₆H₅O₇)(OH)₃]²⁻ + 3 H₂O. Its record lists a doubt.", "ωB97M-V": 28.9, "PBE0-D3(BJ)": 31.7, "r²SCAN-D4": 30.2, "LC-ωPBE-D3(BJ)": 31.4}], "agreement": {"margin": 0.5, "all methods": {"on_each_member's_sign": {"agree": 3, "disagree": 0}, "on_each_pair's_order": {"agree": 3, "disagree": 0}}, "PBE0-D3(BJ) against ωB97M-V": {"on_each_member's_sign": {"agree": 3, "disagree": 0}, "on_each_pair's_order": {"agree": 3, "disagree": 0}, "mean_difference": 1.23, "mean_absolute_difference_as_percent_of_the_mean_size": 6.9, "mean_absolute_difference_in_changes_between_members_as_percent_of_their_mean_size": 14.0}, "r²SCAN-D4 against ωB97M-V": {"on_each_member's_sign": {"agree": 3, "disagree": 0}, "on_each_pair's_order": {"agree": 3, "disagree": 0}, "mean_difference": -0.0667, "mean_absolute_difference_as_percent_of_the_mean_size": 5.3, "mean_absolute_difference_in_changes_between_members_as_percent_of_their_mean_size": 14.6}, "LC-ωPBE-D3(BJ) against ωB97M-V": {"on_each_member's_sign": {"agree": 3, "disagree": 0}, "on_each_pair's_order": {"agree": 3, "disagree": 0}, "mean_difference": 2.0, "mean_absolute_difference_as_percent_of_the_mean_size": 11.3, "mean_absolute_difference_in_changes_between_members_as_percent_of_their_mean_size": 6.7}}}, {"quantity": "the product's shortest bond from the centre to that ligand, in Å", "methods_and_checks": ["B3LYP-D4 in C-PCM water, with no outer waters. Each species' form was chosen by ωB97M-V, allowing for outer waters, and so needn't be its lowest without them, or in another method."], "members": [{"member": "q = +2", "note": "In [Hf(C₆H₆O₇)(H₂O)₅]²⁺.", "B3LYP-D4": 2.099}, {"member": "q = 0", "note": "In [Hf(C₆H₅O₇)(OH)(H₂O)₃].", "B3LYP-D4": 2.078}, {"member": "q = −2", "note": "In [Hf(C₆H₅O₇)(OH)₃]²⁻.", "B3LYP-D4": 2.171}]}]}